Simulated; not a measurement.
{"formula": "RuP2", "space_group": "Pnnm", "property": "relaxed structure and ground state", "method": {"name": "r²SCAN0", "program": "dft", "in_general": "The crystal is relaxed with density functional theory in a plane-wave PAW code, using r²SCAN0, a hybrid of r²SCAN with a quarter of exact exchange, with spin. DFT starts from a learned potential's guess (PET-MAD or PET-OMat) where that lies near the starting structure, and from the starting structure too where the guess goes far. A few collinear magnetic orders are tried wherever a moment survives, and the relaxation keeps the starting symmetry unless such an order lowers it. All this is at 0 K, for perfectly ordered crystals, without zero-point energy, spin–orbit coupling, a Hubbard U or long-range dispersion forces. Here r²SCAN relaxes each crystal first and searches its magnetic orders. r²SCAN0 then relaxes it again on a coarser k-mesh, and its energy is corrected to the usual mesh by the change that r²SCAN shows between the two. In HSE06, where we tested it, that leaves an error of about 2 meV per atom in an insulator, and up to 20 in a metal. Where both functionals give a crystal no moments and a gap of over 0.15 eV, and r²SCAN shows that the coarser mesh displaces its structure, that is corrected in the same way."}, "structure": {"cell": {"a": 5.08, "b": 5.868, "c": 2.86}, "sites": [["Ru", "2a", 0, 0, 0], ["P", "4g", 0.1631, 0.3741, 0]], "relaxed_in": "r²SCAN0", "starting_structure": "a measured one from the Crystallography Open Database", "before_relaxation": {"space_group": "Pnnm", "cell": {"a": 5.117, "b": 5.892, "c": 2.871}, "sites": [["Ru", "2a", 0, 0, 0], ["P", "4g", 0.1617, 0.3727, 0]]}}, "values": {"volume_Å3_per_atom": 14.21, "density_g_per_cm3": 6.35, "formation_energy_eV_per_atom": -0.891, "band_gap_eV": 1.81, "least_direct_gap_eV": 2.65, "magnetic_order": "none"}, "measured": ["Measured at an unlisted temperature: a = 5.117 Å, b = 5.892 Å and c = 2.871 Å (Acta Chemica Scandinavica A 31, 253, 1977; COD 9009913). The relaxed volume is 1.5% smaller. In the measured cell, the relaxed fractional coordinates put every atom within 0.02 Å of its measured place."], "notes_on_the_results": {"notes": ["Relaxed RuP₂: space group Pnnm, 6 atoms in the primitive cell, 14.21 Å³ per atom, 6.35 g/cm³", "Neighbours: Ru has 6 P at 2.35 Å and 2 Ru at 2.86 Å [RuP₆ octahedron, angles 75 to 105°]. P has 1 P at 2.22 Å and 3 Ru at 2.35 Å.", "Formation energy: −0.891 eV per atom, from hcp Ru (space group P6_3/mmc) and black P (space group Cmce; measured enthalpies start from red P or else from white P, which lies higher).", "Magnetism: no moments. No lower state with moments came from a search in r²SCAN, or from a start with high spins in r²SCAN0.", "r²SCAN had relaxed the crystal to 14.58 Å³ per atom.", "Band gap (r²SCAN0): 1.81 eV, indirect, from the zone-boundary point k = (0, 0.5, 0.5) to a point near k = (0, 0, 0.22). The least direct gap is 2.65 eV, at a point near k = (0, 0.26, 0.24). On this structure r²SCAN's gap is 0.62 eV, and its least direct gap is 1.15 eV. Here k is in the reciprocal axes of the conventional cell."]}, "run_times": {"this_calculation": ["r²SCAN single point, 5 runs (6 atoms): from 6 s (108 k-points, spin-polarised) to 8 s (480 k-points) on 4 vCPUs (Intel Xeon), summing to 35 s.", "r²SCAN relaxation (6 atoms, 216 k-points, 6 steps): 11 s on 4 vCPUs (Intel Xeon).", "r²SCAN0 single point, 3 runs (6 atoms): from 11 s (108 k-points) to 20 s (108 k-points, spin-polarised) on 16 vCPUs (Intel Xeon), summing to 42 s.", "r²SCAN0 single point (6 atoms, 108 k-points, spin-polarised): 35 s on 16 vCPUs (Intel Xeon).", "r²SCAN0 relaxation (6 atoms, 108 k-points, 6 steps): 35 s on 16 vCPUs (Intel Xeon).", "r²SCAN single point with band energies, 3 runs (6 atoms, 270 k-points): from 7 s (bands at 17 k-points) to 13 s (bands at 257 k-points) on 4 vCPUs (Intel Xeon), summing to 31 s.", "r²SCAN0 single point with band energies (6 atoms, 250 k-points, bands at 7 k-points): 12 s on 16 vCPUs (AMD EPYC).", "Together these used 38 vCPU-minutes."]}}